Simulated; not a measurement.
{"formula": "LaCu2Zn3", "space_group": "P6/mmm", "property": "relaxed structure and formation energy", "method": {"name": "r²SCAN", "program": "dft", "known_error": "On alloys and other crystals with few anions or none in our tests, it missed measured formation enthalpies by 0.05 eV per atom and volumes by 1.5% on average. Its competing phases and elements may have used any of our builds. Put on one zero, their energies agreed within 0.13 meV per atom in nine of ten, but about one magnetic run in fifty ended in another state."}, "notes": ["A learned potential took the relaxation's first steps, and DFT finished it. No distortion of lower symmetry was looked for, except any that an order of spins or orbitals brings, so the crystal may be unstable against one.", "The hull is built from a list of measured and predicted phases of these elements, in the same method. Most of those were relaxed by a learned potential and then loosely by DFT, which in a few left the potential's cell as it was.", "In our tests the cohesive energies of 22 transition metals missed by 0.4 eV per atom on average, and a compound carries its elements' errors in proportion.", "The states at the Fermi level are averaged over about 0.1 eV.", "The formation energy is relative to double hcp La, fcc Cu and hcp Zn.", "Our list of phases has no other structure of this formula, so none was compared."], "structure": {"cell": {"a": 5.257, "c": 4.216}, "sites": [["La", "1a", 0, 0, 0], ["Cu", "2c", "1/3", "2/3", 0], ["Zn", "3g", 0.5, 0, 0.5]], "relaxed_in": "r²SCAN", "before_relaxation": {"source": "a calculated one from the Open Quantum Materials Database", "space_group": "P6/mmm", "cell": {"a": 5.286, "c": 4.253}, "sites": [["La", "1a", 0, 0, 0], ["Cu", "2c", "1/3", "2/3", 0], ["Zn", "3g", 0.5, 0, 0.5]]}}, "values": {"formation_energy_eV_per_atom": -0.313, "energy_above_hull_meV_per_atom": 0, "cohesive_energy_eV_per_atom": 3.0, "band_gap_eV": 0.0, "states_at_fermi_level_per_eV_per_atom": 0.47, "unenhanced_sommerfeld_coefficient_mJ_per_K2_per_mol_of_atoms": 1.12, "density_g_per_cm3": 7.61, "volume_Å3_per_atom": 16.82, "magnetic_order": "none", "dimensions_of_bonding": 3, "is_polar": false, "nearest_neighbours_Å": {"Cu–Zn": 2.6, "La–Cu": 3.04}, "neighbours": {"La": "6 Cu at 3.04 Å and 12 Zn at 3.37 Å", "Cu": "6 Zn at 2.60 Å, 3 La at 3.04 Å and 3 Cu at 3.04 Å", "Zn": "4 Cu at 2.60 Å, 4 Zn at 2.63 Å and 4 La at 3.37 Å [icosahedron]"}, "lowest_mixture_of_other_formulas": [{"formula": "La2Cu5Zn5", "space_group": "Pmmm", "share_of_atoms": 0.667, "formation_energy_eV_per_atom": -0.285, "structure_is_from": "Alexandria"}, {"formula": "LaCuZn4", "space_group": "P-6m2", "share_of_atoms": 0.333, "formation_energy_eV_per_atom": -0.334, "structure_is_by_analogy": true}], "energy_above_that_mixture_meV_per_atom": -12}, "notes_on_the_results": {"notes": ["The relaxed crystal is itself among the listed phases, one built by analogy with a form of CeCu₂Zn₃.", "No lower state came from starting with parallel spins."]}, "run_times": {"relaxation_and_ground_state": ["The learned potential PET-MAD, first guess at the structure, which DFT may not use (6 atoms): 15 s on 4 vCPUs (AMD EPYC).", "r²SCAN single point, 5 runs (6 atoms): from 6 s (441 k-points, light settings) to 10 s (1,200 k-points) on 4 vCPUs (AMD EPYC), summing to 40 s.", "r²SCAN relaxation (6 atoms, 441 k-points, 6 steps): 10 s on 4 vCPUs (AMD EPYC).", "r²SCAN single point with band energies (6 atoms, 640 k-points, bands at 209 k-points): 13 s on 4 vCPUs (AMD EPYC).", "Together these used 5.2 vCPU-minutes."]}}